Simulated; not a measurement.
{"formula": "MgAu6Zn2", "space_group": "P-3m1", "property": "electric field gradients and quadrupole couplings", "method": {"name": "r²SCAN", "program": "dft", "known_error": "These runs use's own PAW data, which differ from the ground state's."}, "notes": ["The gradients are for atoms at rest. Vzz is the tensor's principal value of largest size. A coupling is the size of eQVzz/h, for the isotope's tabulated quadrupole moment Q (Stone, IAEA, INDC(NDS)-0833, 2021). A site's number counts its element's sites in the structure's order.", "Spin–orbit coupling is left out, which can move the gradients at and beside Au. In our tests it moved some heavy elements' by next to nothing, and Bi's in Bi₂Se₃ by over half."], "caution": "Some of these results are doubtful; see the notes after them.", "values": {"sites": {"Mg": {"Vzz_1e21_V_per_m2": -0.5, "asymmetry": 0.0, "isotope": "25Mg", "quadrupole_coupling_size_MHz": 2.42, "highest_NQR_line_MHz": 0.726}, "Au1": {"Vzz_1e21_V_per_m2": 6.17, "asymmetry": 0.0, "Vzz_axis": "along c (towards a neighbouring Mg)", "isotope": "197Au", "quadrupole_coupling_size_MHz": 81.7, "highest_NQR_line_MHz": 40.8}, "Au2": {"Vzz_1e21_V_per_m2": -6.22, "asymmetry": 0.0, "Vzz_axis": "along c (along its bonds to Au and Zn)", "isotope": "197Au", "quadrupole_coupling_size_MHz": 82.3, "highest_NQR_line_MHz": 41.2}, "Au3": {"Vzz_1e21_V_per_m2": 5.11, "asymmetry": 0.0, "Vzz_axis": "along c (along its bonds to Au and Zn)", "isotope": "197Au", "quadrupole_coupling_size_MHz": 67.6, "highest_NQR_line_MHz": 33.8}, "Zn": {"Vzz_1e21_V_per_m2": -0.51, "asymmetry": 0.0, "isotope": "67Zn", "quadrupole_coupling_size_MHz": 1.51, "highest_NQR_line_MHz": 0.453}}}, "structure": {"cell": {"a": 4.544, "c": 8.403}, "sites": [["Mg", "1a", 0, 0, 0], ["Au", "2c", 0, 0, 0.3174], ["Au", "2d", "1/3", "2/3", 0.1021], ["Au", "2d", "1/3", "2/3", 0.4476], ["Zn", "2d", "1/3", "2/3", 0.7744]], "relaxed_in": "r²SCAN", "starting_structure": "a calculated one from the Alexandria database"}, "ground_state": {"method": "r²SCAN", "program": "dft", "energy_above_hull_meV_per_atom": 59, "magnetic_order": "none"}, "notes_on_the_results": {"notes": ["At Au1, a coarser mesh of k-points changes the gradient by 6%.", "By Löwdin's projections in the DFT code, Au1's d orbitals hold 9.79 electrons, and dxy + dx²−y² − (dxz + dyz)/2 − dz² is −0.01, with z along the axis of Vzz; Au2's d orbitals hold 9.81 electrons, and dxy + dx²−y² − (dxz + dyz)/2 − dz² is +0.01, with z along the axis of Vzz; Au3's d orbitals hold 9.78 electrons, and dxy + dx²−y² − (dxz + dyz)/2 − dz² is −0.01, with z along the axis of Vzz. These counts move charge from anions to cations, so they compare only between sites with like neighbours, and to about 0.03 electron. A positive imbalance makes Vzz more positive, but uneven p orbitals, which aren't counted, often outweigh it.", "The gradient at Au1, Au2 and Au3 is less sure than the known error says. Those of linear gold(I) were 11 to 38% too small, and those of square-planar gold(III) up to 1.9 mm/s off, most of all where the measured one is near zero.", "At Mg and Zn, a coarser mesh of k-points may change the gradient by up to a quarter, or by 0.04 × 10²¹ V/m² where it is small."]}, "run_times": {"this_property": ["r²SCAN single point with electric field gradients (9 atoms, 3,087 k-points): 68 s on 4 vCPUs (Intel Xeon).", "r²SCAN single point with electric field gradients on a coarser k-mesh as a check (9 atoms, 1,536 k-points): 58 s on 4 vCPUs (Intel Xeon).", "r²SCAN single point (9 atoms, 726 k-points): 26 s on 4 vCPUs (AMD EPYC).", "Together these used 10 vCPU-minutes."]}}